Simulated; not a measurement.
{"formula": "Bi3SbTe6", "space_group": "P2_1/m", "property": "orbital make-up of the electronic states", "method": {"name": "r²SCAN+rVV10, with Löwdin's projections of the states", "program": "our DFT code", "known_error": "In our tests on 61 crystals, our DFT code and VASP agreed within 0.05 eV on a centre and 1 point on a share nine times in ten, but another choice of orbitals often changes a share by 10 to 60% of itself, and typically moves a centre by 0.1 eV, or by 0.3 for an early metal's d and 0.7 for a metal's p."}, "notes": ["Our DFT code projects the states on free atoms' orbitals, made orthogonal by Löwdin's method, and our own script averages over energy, so counts and shares are approximate.", "A shell's centre is the mean energy of the middle 80% of its filled states, over all its element's atoms, and its marks are the means around their 10% and 90% points. Its count includes its share of the bonds, so a formally empty shell has one too.", "Energies are from the valence-band top, and states are counted down to −17 eV. A shell may have gaps between its marks, so its centre is a mean and needn't be a level. Weight in a distant band can pull a mark far out, and the centre too.", "The shares of the highest filled and the lowest empty state are means over any states that are degenerate with them. Those within 0.3 eV can differ, since a flatter band nearby can outweigh that state.", "The rest of the states lies in shells that aren't named, such as most elements' outer s, or in no orbital, as between the atoms.", "These states are calculated without spin–orbit coupling, which would split Bi 6p, Sb 5p and Te 5p, and could mix or swap the make-up of the band edges.", "The remaining notes are on the crystal's structure and ground state.", "The ground state's band edges weren't searched for again with spin–orbit coupling, so its gap with that may be too wide. The ground state's two gaps alone don't show whether spin–orbit coupling has inverted the bands.", "Without spin–orbit coupling, the gap in r²SCAN+rVV10 of a compound of Pb, Bi or Po can be far wider than the real one, as it is in PbTe and Bi₂Te₃.", "With spin–orbit coupling a gap in r²SCAN+rVV10 is usually too narrow, unless the bands are inverted, so it needn't be nearer the real one than the gap without."], "values": {"filled_shells": {"Bi 6s": {"electrons_per_atom": 2.0, "centre_eV": -10.67, "lower_mark_eV": -12.8, "upper_mark_eV": -4.6}, "Bi 6p": {"electrons_per_atom": 2.6, "centre_eV": null, "lower_mark_eV": null, "upper_mark_eV": -1.5}, "Sb 5s": {"electrons_per_atom": 1.9, "centre_eV": -8.88, "lower_mark_eV": -12.1, "upper_mark_eV": -3.1}, "Sb 5p": {"electrons_per_atom": 2.8, "centre_eV": null, "lower_mark_eV": null, "upper_mark_eV": -1.4}, "Te 5s": {"electrons_per_atom": 1.9, "centre_eV": -10.61, "lower_mark_eV": -12.4, "upper_mark_eV": -7.1}, "Te 5p": {"electrons_per_atom": 4.3, "centre_eV": -2.11, "lower_mark_eV": -4.9, "upper_mark_eV": -0.5}}, "shares_within_0.3_eV_of_the_valence_band_top_percent": {"Te 5p": 85, "Bi 6s": 7, "Bi 6p": 2, "Sb 5p": 2, "Sb 5s": 1, "Te 5s": 1, "the rest": 2}, "shares_within_0.3_eV_of_the_conduction_band_bottom_percent": {"Bi 6p": 37, "Sb 5p": 26, "Te 5p": 24, "Te 5s": 8, "Bi 6s": 1, "Sb 5s": 1, "the rest": 4}, "shares_of_the_highest_filled_state_percent": {"Te 5p": 88, "Bi 6s": 9, "Bi 6p": 1, "the rest": 1}, "shares_of_the_lowest_empty_state_percent": {"Bi 6p": 34, "Sb 5p": 30, "Te 5p": 18, "Te 5s": 13, "Bi 6s": 1, "the rest": 4}}, "structure": {"cell": {"a": 13.019, "b": 4.34, "c": 13.323, "beta": 109.01}, "sites": [["Bi", "2e", 0.0502, 0.25, 0.3321], ["Bi", "2e", 0.424, 0.25, 0.8574], ["Bi", "2e", 0.6513, 0.25, 0.5651], ["Sb", "2e", 0.816, 0.25, 0.0295], ["Te", "2e", 0.0264, 0.25, 0.8834], ["Te", "2e", 0.2411, 0.25, 0.2613], ["Te", "2e", 0.388, 0.25, 0.0692], ["Te", "2e", 0.4337, 0.25, 0.6124], ["Te", "2e", 0.7548, 0.25, 0.2152], ["Te", "2e", 0.8688, 0.25, 0.5078]], "relaxed_in": "r²SCAN+rVV10", "starting_structure": "a calculated one from the Alexandria database"}, "ground_state": {"method": "r²SCAN+rVV10", "program": "our DFT code", "energy_above_hull_meV_per_atom": 43, "magnetic_order": "none"}, "notes_on_the_results": {"notes": ["Part of Bi 6p lies far down, among the s bands, which pull its lower mark down to −8.9 eV, and can pull its centre too, which comes out at −3.40 eV, so neither is given as a value.", "Part of Sb 5p lies far down, among the s bands, which pull its lower mark down to −8.6 eV, and can pull its centre too, which comes out at −3.41 eV, so neither is given as a value."]}, "run_times": {"this_property": ["Our DFT code, r²SCAN+rVV10 single point with density of states (20 atoms, 63 k-points, 325-point k-mesh for the density of states): 2.4 min on 16 vCPUs (Intel Xeon)."]}}